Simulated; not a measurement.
{"material": "rutile TiO₂ with 1 La for Ti and 1 V for Ti in 16 formula units, in the lowest arrangement found, stress-free", "wanted": "its permittivity, soft modes and gap, as a capacitor's dielectric", "series": ["rutile TiO₂ with 1 M for Ti and 1 V for Ti in 16 formula units, in the lowest arrangement found, stress-free: M changes", "rutile TiO₂ with 1 La for Ti in 16 formula units, made neutral, in the lowest arrangement found, stress-free: what makes it neutral changes", "rutile TiO₂ with 1 La for Ti and 1 M for Ti in 16 formula units, in the lowest arrangement found, stress-free: M changes", "rutile TiO₂ with n times 1 La for Ti and 1 V for Ti, in the lowest arrangement found, stress-free: the share changes"], "method": "Plane-wave PAW DFT in VASP 6.6.1 (a patched build, r10), at 0 K and without spin, in a neutral periodic cell, Ti₁₄LaVO₃₂. It has a cutoff of 600 eV, mostly the GW potentials, a correction for Pulay stress, and 8 k-points, moved a quarter of a step off Γ. The learned potential PET-MAD relaxed all 6 distinct arrangements of the added and missing atoms. It then searched for distortions from 190 shaken starts, and PBEsol relaxed its lowest 5 minima and went on from the lowest. The arrangements had two searches, of which the second and longer favoured symmetric ones, and replaced the first only if PBEsol put it 3 meV per formula unit lower. Each functional relaxed the atoms and the lattice itself, and went on downhill wherever a vibration at Γ was unstable, alone or with a strain, whose stiffness was taken from the learned potential. So only distortions with this cell's period were tried. Force constants are by central differences: along all 141 directions in PBEsol, and along the soft and polar ones (23 in r²SCAN+rVV10 and 28 in the LDA) in the others, with PBEsol's between the rest. Optical permittivities and Born charges are by perturbation theory, which VASP doesn't have for meta-GGAs. So each permittivity that is labelled r²SCAN+rVV10 has that functional's structure and forces, but PBEsol's optical part and Born charges on that structure. For fields of 1 MV/cm, the atoms are relaxed at fixed strain under the field's forces on their zero-field Born charges, with the symmetry that the field leaves. Gaps are on a finer mesh through Γ. A hybrid's is for the r²SCAN+rVV10 structure, as PBEsol's gap there plus the hybrid's change from it on a coarse mesh. The dielectric-dependent hybrid is PBE0 with its share of exact exchange set to 1 over PBEsol's mean optical permittivity there.", "definitions": "Permittivities are relative and at fixed strain, for one domain with classical ions at 0 K, and have no part from moving walls, hopping defects or carriers. a, b and c are the conventional axes of the ideal rutile structure, as this cell deforms them. Where it shears them, values along a, b and c are along the three perpendicular directions that lie nearest to them. A mean is a third of the trace. A numerical range is for every force constant being 0.1 eV/Å² stiffer or softer, and a permittivity is given as over a value where a direction that carries a dipole is too flat to resolve. The permittivity between two fields is the change in electric displacement over the change in field, each applied to the relaxed cell. An axis's soft mode is the lowest transverse vibration that gives at least a tenth of the ions' permittivity along it, or else the one that gives most. Where several give about a tenth, a slight change in the forces can change which that is. A negative frequency is an imaginary one. A polar distortion is one that allows a polarisation which the ions on their ideal sites wouldn't, and may be only a dopant's off-centring. Shifts are from the nearest ideal sites, less the anions' mean shift. Their polarisation has no part from the electrons, and includes that of the atoms that move around a dopant or vacancy, which isn't ferroelectricity. Space groups hold within 0.012 Å, and coordinations are Hoppe's effective ones. A cell's framework is the bonds of the cations on Ti's sites, up to 1.3 times each one's mean length. The cell counts as its phase while it keeps most of the ideal framework's bonds, gains few others, and keeps roughly its shape, so it may be tilted, distorted, or rebuilt around a dopant.", "known_errors": ["Against measurements, where the first method is judged by marks that were set beforehand. In these checks alone, a cell with any polar distortion counts as having a 1/ε of 0, since none of the measured crystals is ferroelectric.", "1/ε of rutile, anatase, SnO₂ and GeO₂ at room temperature, in r²SCAN+rVV10, PBEsol and the LDA: 7 values are off by a mean 27%, 31% and 21%, or with signs −23%, −31% and −19% (mark 20%). That misses.", "1/ε of rutile, titanates and BaZrO₃ under 50 K, in r²SCAN+rVV10, PBEsol and the LDA: 6 values are off by a mean 32%, 49% and 31%, or with signs −27%, −49% and −2.7% (mark 20%). That misses.", "1/ε between undoped oxides or their axes, in r²SCAN+rVV10, PBEsol and the LDA: 20 changes are off by 23%, 24% and 26% of their mean size (mark 50%); the sign is right in 20, 20 and 20 of 20 (mark 80%). That passes. Scored again afterwards, with each polar cell's own permittivity: 20 changes are off by 24%, 26% and 26% of their mean size; the sign is right in 20, 19 and 20 of 20.", "1/ε with doping or alloying, in rutile, perovskites and MgO, where Al in rutile has only a sign, in r²SCAN+rVV10, PBEsol and the LDA: 7 changes are off by 132%, 122% and 136% of their mean size (mark 50%); the sign is right in 8, 5 and 7 of 10 (mark 80%). That misses. Scored again afterwards, with each polar cell's own permittivity: 7 changes are off by 62%, 72% and 63% of their mean size; the sign is right in 8, 6 and 7 of 10.", "SrTiO₃'s permittivity between ±1 MV/cm at room temperature, from a fit that is probably extrapolated, and which of two directions in rutile a field lowers more, in r²SCAN+rVV10, PBEsol and the LDA: 1 value is off by 39%, 54% and 17%, or with signs 39%, 54% and 17% (mark 30%); the sign is right in 1, 1 and 1 of 1 (mark 100%). That misses.", "Undoped oxides' soft modes at room temperature, in r²SCAN+rVV10, PBEsol and the LDA: 11 values are off by a mean 17%, 27% and 15%, or with signs −14%, −27% and −9% (mark 15%). That misses.", "Undoped oxides' lattice constants at room temperature, in r²SCAN+rVV10, PBEsol and the LDA: 12 values are off by a mean 0.2%, 0.3% and 1.2%, or with signs −0.2%, −0.3% and −1.2% (mark 0.5%). That passes.", "Undoped oxides' optical permittivity, which for the first method is PBEsol's on its structure, in r²SCAN+rVV10, PBEsol and the LDA: 7 values are off by a mean 15%, 16% and 15%, or with signs 15%, 16% and 15% (mark 10%). That misses.", "Undoped oxides' gaps, mostly optical ones, in HSE06, the dielectric-dependent hybrid, r²SCAN+rVV10, PBEsol and the LDA: 18 values are off by a mean 8%, 6%, 29%, 42% and 40%, or with signs −2.6%, 3.0%, −29%, −42% and −40% (mark 10%); 11 changes are off by 38%, 20%, 38%, 48% and 43% of their mean size (mark 50%); the sign is right in 10, 11, 10, 9 and 10 of 11 (mark 80%). That passes.", "Undoped rutile TiO₂ is much too soft here. Its permittivity in r²SCAN+rVV10 is about 270 along a and 440 along c, against a measured 90 and 167 at room temperature, and 115 and 251 at 4 K (Samara and Peercy). So it probably turns polar too readily with strain or dopants. In PBEsol even the stress-free crystal distorts, by its vibration at (½, ½, ¼), which the real one doesn't.", "A ferroelectric cell's permittivity is that of one frozen domain. So a dopant or strain that makes it more polar can lower it here, and yet raise it at room temperature, by bringing the Curie point nearer. No such permittivity has a check against measurements.", "A finer k-mesh moved a soft mode's force constant by up to 0.1 eV/Å² in rutile, anatase and SrTiO₃, which is about 3% of a permittivity of 100, and 30% of one of 1,000. Equivalent axes can differ by as much. Four cases were repeated whole on finer meshes, which moved their gaps by under 1%.", "In the first 63 repeats in Quantum ESPRESSO, with other potentials, PBEsol's 1/ε differed by a median 3%. Soft crystals differed more: KTaO₃'s permittivity was about 330 here and 2,500 there, and BaO's 109 and 75.", "A doped cell is one arrangement, and not an average over them. So the arrangement, and the cell's shape, can decide the sign of a change, and of a trend with the share.", "The learned potential slightly favours polar forms. Of the first 135 cells that were searched again from another seed, two ended lower, by 1 and 4 meV per formula unit. "], "doubts": ["Some of these results are doubtful; see the notes after them."], "static_permittivity_along_a_b_c": {"r²SCAN+rVV10": [108, 111, 194], "PBEsol": [127, 136, 210], "LDA": [105, 103, 229]}, "mean_static_permittivity": {"r²SCAN+rVV10": 138, "PBEsol": 158, "LDA": 146}, "principal_static_permittivities": {"r²SCAN+rVV10": [67.4, 152, 194], "PBEsol": [75.2, 187, 210], "LDA": [74.3, 133, 229]}, "optical_permittivity_along_a_b_c": {"PBEsol on the r²SCAN+rVV10 structure": [6.84, 6.82, 8.12], "PBEsol": [6.72, 6.7, 8.07], "LDA": [7.08, 7.06, 8.32]}, "along c (the most polarisable axis in PBEsol)": {"static_permittivity's_numerical_range": {"r²SCAN+rVV10": [182, 207], "PBEsol": [196, 226], "LDA": [214, 247]}, "permittivity_between_fields_of_±1_MV_per_cm": {"r²SCAN+rVV10": 202, "PBEsol": 217, "LDA": 234}, "polarisation_gained_in_each_field_uC_per_cm2": {"r²SCAN+rVV10": [16.22, 19.36], "PBEsol": [17.61, 20.67], "LDA": [18.28, 22.95]}, "energy_stored_in_each_field_J_per_cm3": {"r²SCAN+rVV10": [7.95, 10.09], "PBEsol": [8.65, 10.7], "LDA": [8.81, 11.82]}}, "soft_mode_along_a_b_c_per_cm": {"r²SCAN+rVV10": [148, 72, 88], "PBEsol": [55, 60, 72], "LDA": [148, 96, 74]}, "its_share_of_the_ions'_permittivity": {"r²SCAN+rVV10": [0.39, 0.16, 0.22], "PBEsol": [0.19, 0.25, 0.1], "LDA": [0.41, 0.14, 0.11]}, "the_cell's_lowest_and_highest_optical_vibration_per_cm": {"PBEsol": [55, 847]}, "gap_eV": {"r²SCAN+rVV10": 2.13, "PBEsol": 1.85, "LDA": 1.77, "HSE06": 3.24, "dielectric-dependent hybrid": 3.01}, "dielectric-dependent_hybrid's_share_of_exact_exchange": 0.138, "space_group": {"r²SCAN+rVV10": "P1, with a polar distortion", "PBEsol": "P1, with a polar distortion", "LDA": "P1, with a polar distortion"}, "a_b_c_A": {"r²SCAN+rVV10": [4.633, 4.63, 3.007], "PBEsol": [4.646, 4.641, 2.996], "LDA": [4.586, 4.588, 2.974]}, "angles_deg": {"r²SCAN+rVV10": [90.2, 90.2, 88.8], "PBEsol": [90.2, 90.2, 88.5], "LDA": [90.2, 90.1, 89.1]}, "volume_per_formula_unit_A3": {"r²SCAN+rVV10": 32.25, "PBEsol": 32.28, "LDA": 31.28}, "mean_polar_shift_of_Ti_along_a_b_c_A": {"r²SCAN+rVV10": [-0.02, -0.033, 0.027], "PBEsol": [-0.026, -0.036, 0.027], "LDA": [-0.008, -0.026, 0.02]}, "polarisation_of_the_ions'_shifts_by_formal_charges_uC_per_cm2": {"r²SCAN+rVV10": 6.2, "PBEsol": 6.0, "LDA": 6.4}, "what_explains_them_in_r²SCAN+rVV10": {"by_element": {"Ti": {"mean_bond_A": 1.95, "shortest_bond_A": 1.81, "coordination": 5.6, "largest_shift_A": 0.27, "mean_PBEsol_born_charge_along_a_b_c_e": [5.83, 5.83, 7.27]}, "V": {"mean_bond_A": 1.778, "shortest_bond_A": 1.723, "coordination": 4.4, "largest_shift_A": 0.28, "mean_PBEsol_born_charge_along_a_b_c_e": [6.07, 5.96, 5.46]}, "La": {"mean_bond_A": 2.31, "shortest_bond_A": 2.251, "coordination": 6.0, "largest_shift_A": 0.36, "mean_PBEsol_born_charge_along_a_b_c_e": [4.19, 4.12, 5.6]}, "O": {"largest_shift_A": 0.54, "mean_PBEsol_born_charge_along_a_b_c_e": [-2.87, -2.86, -3.52]}}, "framework's_bonds": {"ideal": 96, "lost": 1, "new": 2}, "valence_edge": {"over_the_mean_potential_at_the_oxygen_cores_eV": 122.75, "elements'_shares": {"O": 0.97}}, "conduction_edge": {"over_the_mean_potential_at_the_oxygen_cores_eV": 124.88, "elements'_shares": {"V": 0.45, "Ti": 0.44, "O": 0.11}}}, "changes": {"from": "rutile TiO₂, stress-free", "1000 over the mean static permittivity": {"r²SCAN+rVV10": 4.2, "PBEsol": 4.2, "LDA": 2.8, "methods_agree_on_the_sign": "yes"}, "the permittivity between fields of ±1 MV/cm along the most polarisable axis": {"r²SCAN+rVV10": -102.0, "PBEsol": -198.0, "LDA": -38.0, "methods_agree_on_the_sign": "yes"}, "the gap, in eV": {"r²SCAN+rVV10": -0.08, "PBEsol": -0.02, "LDA": -0.07, "HSE06": -0.16, "dielectric-dependent hybrid": 0.01, "methods_agree_on_the_sign": "too close to tell"}}, "r²SCAN+rVV10_structure": {"cell_A": [[4.673, 4.669, 5.998], [4.694, 4.691, -6.031], [-4.572, 4.591, -6.015]], "fractional_positions": {"Ti": "0.1064 0.3801 0.9830; 0.9920 0.9880 0.0050; 0.3683 0.1124 0.9910; 0.1181 0.8739 0.5075; 0.0076 0.5111 0.4853; 0.3799 0.6286 0.5078; 0.6559 0.3800 0.5061; 0.8903 0.1265 0.5064; 0.2427 0.7380 0.0051; 0.6234 0.8649 0.0032; 0.4910 0.4844 0.0073; 0.8626 0.6225 0.9865; 0.7419 0.2380 0.0034; 0.7588 0.7421 0.5036", "V": "0.2683 0.2741 0.5038", "La": "0.4751 0.0322 0.4470", "O": "0.0993 0.0853 0.5060; 0.2209 0.2798 0.6924; 0.4444 0.0613 0.6895; 0.0235 0.4800 0.2998; 0.0939 0.6045 0.9920; 0.2287 0.2765 0.2909; 0.1734 0.1431 0.0319; 0.3596 0.3307 0.0329; 0.5970 0.1014 0.9922; 0.0357 0.9751 0.8130; 0.2772 0.7096 0.8130; 0.1496 0.6475 0.5012; 0.3382 0.8274 0.5126; 0.5228 0.4658 0.8117; 0.2221 0.7731 0.1995; 0.4003 0.4023 0.5054; 0.5982 0.5947 0.5082; 0.7881 0.2254 0.8115; 0.4773 0.5292 0.2011; 0.6770 0.1681 0.5138; 0.8597 0.3518 0.5011; 0.7269 0.2765 0.1991; 0.9707 0.0215 0.1984; 0.7414 0.7580 0.6984; 0.9796 0.5181 0.6981; 0.5510 0.9459 0.2808; 0.3989 0.9043 0.9877; 0.7787 0.7187 0.2975; 0.6453 0.6644 0.9834; 0.8376 0.8571 0.9839; 0.8975 0.4067 0.9942; 0.9032 0.8997 0.5068"}}, "notes_on_the_results": {"doubts": ["The rutile cell is partly rebuilt, since its framework has 2 bonds that the ideal phase lacks.", "In r²SCAN+rVV10, PBEsol and the LDA the cell is polar, so its permittivity may be a frozen ferroelectric's, and far from that at room temperature."]}, "run_times": ["a search with the learned potential PET-MAD, 3 runs (48 atoms): 147 to 430 s each on 16 vCPUs (Intel Xeon).", "a search with the learned potential PET-MAD, 3 runs (48 atoms): 451 to 485 s each on 32 vCPUs (AMD EPYC).", "PBEsol relaxation in VASP, 22 runs (48 atoms): 185 to 1,311 s each on 32 vCPUs (AMD EPYC, Intel Xeon).", "PBEsol forces on displaced atoms in VASP, 35 runs (48 atoms): 1,411 to 3,837 s each on 32 vCPUs (AMD EPYC, Intel Xeon).", "r²SCAN+rVV10 relaxation in VASP, 5 runs (48 atoms): 684 to 1,639 s each on 32 vCPUs (AMD EPYC).", "PBEsol permittivity and Born charges by perturbation theory in VASP, 3 runs (48 atoms): 2,548 to 5,820 s each on 32 vCPUs (AMD EPYC, Intel Xeon).", "r²SCAN+rVV10 forces on displaced atoms in VASP, 19 runs (48 atoms): 1,063 to 2,451 s each on 32 vCPUs (AMD EPYC, Intel Xeon).", "r²SCAN+rVV10 relaxation under constant forces in VASP, 5 runs (48 atoms): 1,671 to 3,059 s each on 32 vCPUs (AMD EPYC).", "r²SCAN+rVV10 levels on a fine mesh in VASP (48 atoms): 1,744 s on 32 vCPUs (AMD EPYC).", "PBEsol relaxation under constant forces in VASP, 2 runs (48 atoms): 1,214 to 1,319 s each on 32 vCPUs (AMD EPYC).", "PBEsol levels on a fine mesh in VASP, 4 runs (48 atoms): 720 to 1,179 s each on 32 vCPUs (AMD EPYC, Intel Xeon).", "LDA relaxation in VASP, 4 runs (48 atoms): 246 to 1,263 s each on 32 vCPUs (AMD EPYC, Intel Xeon).", "LDA forces on displaced atoms in VASP, 14 runs (48 atoms): 209 to 5,980 s each on 32 vCPUs (AMD EPYC, Intel Xeon).", "LDA permittivity and Born charges by perturbation theory in VASP (48 atoms): 7,079 s on 32 vCPUs (Intel Xeon).", "LDA relaxation under constant forces in VASP, 3 runs (48 atoms): 645 to 1,275 s each on 32 vCPUs (AMD EPYC, Intel Xeon).", "LDA levels on a fine mesh in VASP (48 atoms): 960 s on 32 vCPUs (Intel Xeon).", "HSE06 single point in VASP, 3 runs (48 atoms): 1,156 to 1,945 s each on 32 vCPUs (AMD EPYC).", "dielectric-dependent hybrid single point in VASP (48 atoms): 1,404 s on 32 vCPUs (Intel Xeon)."]}